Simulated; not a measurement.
{"formula": "Sc2Pd4Au3", "space_group": "C2/m", "property": "Mössbauer parameters", "of": {"nucleus": "197Au"}, "method": {"name": "r²SCAN", "program": "dft", "known_error": "Those of linear gold(I) were 11 to 38% too small, and those of square-planar gold(III) up to 1.9 mm/s off, most of all where the measured one is near zero."}, "notes": ["Spin–orbit coupling is left out, which can move the gradients at and beside Au. In our tests it moved some heavy elements' by next to nothing, and Bi's in Bi₂Se₃ by over half.", "Where the asymmetry is near 1, the signs and Vzz's axis say little.", "The line was fitted to shifts from −1.47 to +2.45 mm/s, so one outside that range may be further off."], "values": {"sites": {"Au1": {"isomer_shift_mm_per_s": null, "quadrupole_splitting_mm_per_s": -2.77, "Vzz_1e21_V_per_m2": -25.9, "asymmetry": 0.21, "Vzz_axis": "at 35° to its shortest bond (to Pd)"}, "Au2": {"isomer_shift_mm_per_s": null, "quadrupole_splitting_mm_per_s": 0.99, "Vzz_1e21_V_per_m2": 8.43, "asymmetry": 0.84, "Vzz_axis": "at 72° to its shortest bond (to Au)"}}}, "structure": {"cell": {"a": 8.964, "b": 4.089, "c": 8.528, "beta": 107.06}, "sites": [["Sc", "4i", 0.3306, 0, 0.7795], ["Pd", "4i", -0.0001, 0, 0.6719], ["Pd", "4i", 0.3335, 0, 0.1069], ["Au", "2a", 0, 0, 0], ["Au", "4i", 0.3364, 0, 0.4438]], "relaxed_in": "r²SCAN", "starting_structure": "a calculated one from the Alexandria database"}, "ground_state": {"method": "r²SCAN", "program": "dft", "energy_above_hull_meV_per_atom": 44, "magnetic_order": "none"}, "notes_on_the_results": {"notes": ["The parameters are for atoms at rest. Velocities are for the γ ray of 77.3 keV. The splitting has the sign of eQVzz, for the ground level's tabulated quadrupole moment Q of +547 mb (Stone, IAEA, INDC(NDS)-0833, 2021). A site's number counts its element's sites in the structure's order.", "At Au1 the isomer shift comes out as +3.52 mm/s.", "At Au2 the isomer shift comes out as +2.88 mm/s.", "By Löwdin's projections in the DFT code, Au1's d orbitals hold 9.66 electrons, and dxy + dx²−y² − (dxz + dyz)/2 − dz² is −0.02, with z along the axis of Vzz; Au2's d orbitals hold 9.68 electrons, and dxy + dx²−y² − (dxz + dyz)/2 − dz² is +0.02, with z along the axis of Vzz. These counts move charge from anions to cations, so they compare only between sites with like neighbours, and to about 0.03 electron. A positive imbalance makes Vzz more positive, but uneven p orbitals, which aren't counted, often outweigh it.", "The isomer shift is against a source in Pt, from the density at the nucleus by a straight line that is fitted to the measured shifts of 12 sites. It misses those by nearly a fifth of their range, so the shift isn't given as a value."]}, "run_times": {"this_property": ["r²SCAN single point with electric field gradients (9 atoms, 2,700 k-points): 35 s on 16 vCPUs (Intel Xeon).", "r²SCAN single point with electric field gradients on a coarser k-mesh as a check (9 atoms, 1,296 k-points): 2.6 min on 4 vCPUs (Intel Xeon).", "r²SCAN single point (9 atoms, 576 k-points): 21 s on 16 vCPUs (AMD EPYC).", "Together these used 25 vCPU-minutes."]}}